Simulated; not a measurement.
{"formula": "BaCaTi2O6", "space_group": "Amm2", "property": "band gap", "method": {"name": "HSE06, without phonons or spin–orbit coupling, but for the values that name the coupling", "program": "dft", "known_error": "In our tests on 25 oxides of early transition metals to which it gave 2 to 4 eV, HSE06 missed the measured gap, mostly an edge of absorption, by 0.4 eV on average, and was usually too wide."}, "notes": ["Coordinates of k are in the reciprocal axes of the conventional cell."], "values": {"band_gap_eV": 3.66, "gap_type": "indirect", "valence_top_at": "zone-boundary point k = (0.5, 0, 0)", "conduction_bottom_at": "Γ", "least_direct_gap_eV": 4.41, "least_direct_gap_at": "Γ", "band_gap_with_spin_orbit_eV": 3.66}, "structure": {"cell": {"a": 3.828, "b": 7.652, "c": 8.689}, "sites": [["Ba", "2a", 0, 0, 0], ["Ca", "2a", 0, 0, 0.4378], ["Ti", "4e", 0.5, 0.2386, 0.7302], ["O", "2b", 0.5, 0, 0.2481], ["O", "2b", 0.5, 0, 0.7929], ["O", "4d", 0, 0.2444, 0.271], ["O", "4e", 0.5, 0.213, 0.5264]], "relaxed_in": "r²SCAN", "starting_structure": "a calculated one, made by putting other elements into a structure from the Materials Project or the Crystallography Open Database and relaxing it with the learned potential PET-OMat"}, "ground_state": {"method": "r²SCAN", "program": "dft", "energy_above_hull_meV_per_atom": 31, "band_gap_eV": 2.51, "magnetic_order": "none"}, "notes_on_the_results": {"notes": ["Spin–orbit coupling doesn't change the gap in r²SCAN on this structure, and so is taken not to change HSE06's."]}, "run_times": {"this_property": ["HSE06 single point with band energies (10 atoms, 90 k-points, bands at 3 k-points): 11 s on 16 vCPUs (AMD EPYC).", "r²SCAN+SOC single point with band energies (10 atoms, 72 k-points, with a search for the band edges over many further k-points): 20 s on 16 vCPUs (AMD EPYC).", "Together these used 8.3 vCPU-minutes.", "Of these, the runs added for a study of the band edges with spin–orbit coupling (methods run: r²SCAN+SOC) used 5.3 vCPU-minutes.", "A calculation may also rest on runs that weren't added for it."]}}